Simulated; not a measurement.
{"formula": "RbAgBiCl6", "space_group": "C2", "property": "Bader charges", "method": {"name": "r²SCAN+rVV10, with Bader's analysis of the density", "program": "our DFT code", "known_error": "In our tests on over 100 crystals, our DFT code's and VASP's mean charges of an element differed by 0.01 e in the median, and by about 0.3 e at most, in perchlorates, where our DFT code's match a calculation with all the electrons."}, "notes": ["Sites are numbered by element in the order of the structure's list, and are given only where an element's atoms differ by 0.05 e or more.", "A Bader charge is not an oxidation state: in a salt it's usually smaller, and in an alloy it also counts how the atoms share the space.", "Our own script averages the atoms' charges, and gives any maximum of the density on a bond between two like atoms of a non-metal or metalloid to those atoms.", "The values leave out spin–orbit coupling.", "The remaining notes are on the crystal's structure and ground state.", "Without a U, the gap in r²SCAN+rVV10 of a compound with moments on an open d shell can be several times too narrow.", "r²SCAN+rVV10 can choose the wrong magnetic order, or give one to a crystal that really has none."], "caution": "The crystal's structure or ground state is in some doubt; see the notes after the results.", "structure": {"cell": {"a": 7.15, "b": 11.685, "c": 6.902, "beta": 93.79}, "sites": [["Rb", "2a", 0, 0, 0], ["Ag", "2b", 0, 0.3215, 0.5], ["Bi", "2b", 0, 0.6617, 0.5], ["Cl", "4c", 0.1187, 0.4707, 0.7277], ["Cl", "4c", 0.1781, 0.7988, 0.7471], ["Cl", "4c", 0.1781, 0.1742, 0.696]], "relaxed_in": "r²SCAN+rVV10", "starting_structure": "a calculated one from the Alexandria database"}, "values": {"mean_charges_e": {"Rb": 0.88, "Ag": 0.87, "Bi": 1.76, "Cl": -0.58}, "charges_of_unlike_sites_e": {"Cl1": -0.55, "Cl2": -0.64, "Cl3": -0.56}, "mean_basin_volumes_Å3": {"Rb": 29.1, "Ag": 17.1, "Bi": 20.6, "Cl": 34.6}}, "ground_state": {"method": "r²SCAN+rVV10", "program": "our DFT code", "energy_above_hull_meV_per_atom": 66, "magnetic_order": "antiferromagnetic", "kind_of_order_is_decided_in_this_method": false}, "notes_on_the_results": {"notes": ["The basins leave out 5% of the cell, where the density is under 0.001 electrons per bohr³.", "The remaining notes are on the crystal's structure and ground state.", "The magnetic order is undecided, since the lowest states are too close to rank with confidence.", "The gap depends on the order: in r²SCAN+rVV10 and on the same k-points, another state, with a net moment of 1.0 μB per formula unit, has a gap that is 0.11 eV narrower."]}, "run_times": {"this_property": ["Our DFT code, r²SCAN+rVV10 single point with Bader charges (18 atoms, 80 k-points, spin-polarised): 83 s on 16 vCPUs (Intel Xeon)."]}}